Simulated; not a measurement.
{"formula": "Tl2BeSiTe4", "space_group": "I-42m", "property": "band gap", "method": {"name": "HSE06, without phonons or spin–orbit coupling, but for the values that name the coupling", "program": "dft", "known_error": "In our tests on 56 compounds of Tl, Pb or Bi, HSE06 without spin–orbit coupling missed the measured gap by 0.5 eV on average, and was usually too wide."}, "notes": ["HSE06's band edges were sought on its k-mesh, at points where the ground state's bands lie at or near their edges, and where its own levels pointed to a narrower gap. So a place that symmetry doesn't fix is usually taken from those bands, and is only rough.", "The change that spin–orbit coupling makes to the gap is from HSE06 made self-consistent with it.", "In our tests on 16 gaps under 4 eV, HSE06 with the coupling was 0.2 eV narrower than measured on average, and it can be 1 eV narrower in an ionic crystal.", "Coordinates of k are in the reciprocal axes of the conventional cell.", "The remaining notes are on the crystal's structure and ground state.", "The ground state's two gaps alone don't show whether spin–orbit coupling has inverted the bands."], "caution": "Some of these results are doubtful; see the notes after them.", "values": {"band_gap_eV": 0.75, "gap_type": "indirect", "valence_top_at": "near k = (0, 0, 0.69)", "conduction_bottom_at": "zone-boundary point k = (1, 0, 0)", "least_direct_gap_eV": 0.81, "least_direct_gap_at": "zone-boundary point k = (1, 0, 0)", "band_gap_with_spin_orbit_eV": 0.53, "least_direct_gap_with_spin_orbit_eV": 0.62}, "structure": {"cell": {"a": 8.444, "c": 6.559}, "sites": [["Tl", "4c", 0, 0.5, 0], ["Be", "2a", 0, 0, 0], ["Si", "2b", 0, 0, 0.5], ["Te", "8i", 0.1597, 0.1597, 0.2463]], "relaxed_in": "r²SCAN+rVV10", "starting_structure": "a calculated one, made by putting other elements into a structure from the Materials Project or the Crystallography Open Database and relaxing it with the learned potential PET-OMat"}, "ground_state": {"method": "r²SCAN+rVV10", "program": "dft", "energy_above_hull_meV_per_atom": 10, "band_gap_eV": 0.64, "band_gap_with_spin_orbit_eV": 0.42, "magnetic_order": "none"}, "notes_on_the_results": {"notes": ["In so narrow a gap the coupling may have inverted the bands, which this calculation doesn't check."]}, "run_times": {"this_property": ["HSE06 single point with band energies (8 atoms, 4×4×4 k-mesh, bands at 3 k-points): 42 s on 16 vCPUs (Intel Xeon).", "HSE06+SOC single point with band energies (8 atoms, 4×4×4 k-mesh, bands at 3 k-points): 6.8 min on 16 vCPUs (Intel Xeon).", "Together these used 2.0 vCPU-hours."]}}